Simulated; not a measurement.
{"material": "amorphous Ge₃₈Sb₁₅Te₄₇", "family": "selector and phase-change alloys", "design": {"base": "Te", "second": "Sb", "second_percent": 15, "third": "Ge", "third_percent": 38, "fourth": null, "fourth_percent": 0}, "nominal_atomic_percent": {"Ge": 38.0, "Sb": 15.0, "Te": 47.0}, "method": "One cell of this glass, which learned potentials quenched from the melt and DFT then relaxed. One cell's values scatter about the glass's. The melts were cooled under a load, which was chosen to bring six trial glasses near their measured densities. So fast a quench leaves more disorder than a real glass has, and the composition may really crystallise or unmix. VASP then calculated the cells in r²SCAN+rVV10 at one k-point, without spin. A cell counts as relaxed if no force is over 0.15 eV/Å. A learned potential proposes how the ions follow a strain or a field, and directions in which it slides are pinned. That can leave one cell's modulus a fifth too high. The moduli are Voigt's averages, an upper bound. Neighbours are counted within 0.4 Å of the sum of their covalent radii but not across four-membered rings, and their means are over the atoms. The mean bond length averages each kind of bond's median. The formation energy is from the elements' crystals and molecules, whose runs had their own cutoff and k-meshes, with no correction. The electrons' responses are plain r²SCAN's. The spectrum is of independent electrons on a finer mesh, with the empty bands raised by HSE06's shift. Tauc's line is fitted where α is 100,000 to 400,000 per cm. The index is at 1550 nm, from that spectrum alone. The index leaves out the defects' absorption, below the Tauc gap or under 0.25 eV in r²SCAN. A nearly gapless cell's index can be a fifth from the others'.", "check_against_measurements": {"summary": "Against measurements on chalcogenide films and glasses, this method's mean error, and its root-mean-square error in a change, were: density 3% low and 4% (32 cases, and 1 with no value); Young's modulus 14% low and 20% (32 cases); index 7% high and 11% (18 cases); dielectric constant κ 4% high and 24% (8 cases, and 2 with no value); Tauc gap 22% low and 29% (27 cases). Over amorphous materials of all sorts, they were 1% high and 2% for 50 bond lengths, and 1% high and 13% for 53 coordination numbers. Between like materials the Tauc gap did no better than predicting no change. There were too few cases to judge dielectric constant κ. No formation energy or thermal conductivity was compared.", "properties": {"density": {"bar": "met", "least_change_taken_as_resolved": "10%"}, "Young's modulus": {"bar": "missed, with an error in a change of 20%, against a bar of 13% and 44% for predicting no change", "least_change_taken_as_resolved": "22%"}, "refractive index": {"bar": "missed, with an error in a change of 11%, against a bar of 3.5% and 22% for predicting no change", "least_change_taken_as_resolved": "13%"}, "mean bond length": {"bar": "missed, with an error in a change of 2.7% among films, against a bar of 2% and 22% for predicting no change", "least_change_taken_as_resolved": "4%"}, "mean coordination number": {"bar": "missed, with an error in a change of 13% (15% among films), against a bar of 10% and 69% for predicting no change", "least_change_taken_as_resolved": "17%"}}, "failed": {"Tauc gap, between like materials": "an error in a change of 29%, against a bar of 9% and 24% for predicting no change"}}, "atoms_in_the_cell": {"Ge": 39, "Sb": 16, "Te": 48}, "density_g_per_cm3": 5.658, "youngs_modulus_gpa": 30.245, "mean_coordination": 2.99, "mean_bond_length_angstrom": 2.736, "formation_energy_ev_per_atom": 0.062, "static_dielectric_constant": 35.978, "refractive_index": 5.181, "tauc_gap_ev": 0.478, "bulk_modulus_gpa": 23.133, "shear_modulus_gpa": 11.795, "electronic_dielectric_constant": 20.16, "hse06_gap_between_levels_at_gamma_ev": 0.774, "failures": [], "structure_from_the_learned_potential": {"cubic_cell_side_angstrom": 14.654, "positions_angstrom": {"Ge": [[4.592, 14.156, 5.05], [3.474, 13.213, 9.107], [3.101, 12.174, 1.376], [9.564, 12.869, 1.063], [2.225, 9.335, 6.699], [7.22, 14.283, 8.348], [10.782, 7.874, 1.407], [11.39, 14.357, 4.379], [0.266, 1.973, 13.814], [4.908, 2.786, 7.786], [8.28, 6.754, 3.989], [14.072, 0.289, 12.146], [0.09, 5.106, 0.813], [3.409, 14.432, 12.842], [5.223, 13.203, 7.244], [0.313, 7.737, 6.063], [2.727, 13.254, 3.648], [12.372, 11.795, 7.42], [5.714, 10.145, 9.482], [13.567, 5.965, 4.219], [8.346, 7.803, 7.298], [7.85, 5.376, 6.226], [9.705, 6.635, 12.746], [12.884, 0.584, 9.892], [13.105, 12.124, 1.642], [1.286, 13.295, 12.302], [2.252, 11.638, 10.707], [6.514, 11.871, 14.457], [4.691, 13.515, 0.064], [9.666, 11.91, 7.354], [5.74, 10.767, 7.012], [3.695, 2.5, 10.044], [5.879, 7.145, 1.101], [2.366, 5.547, 12.488], [0.553, 12.801, 4.823], [5.102, 6.061, 9.863], [3.565, 8.926, 13.308], [7.17, 2.212, 8.659], [1.01, 9.477, 10.078]], "Sb": [[8.095, 8.793, 13.194], [2.404, 7.227, 2.894], [0.193, 3.68, 7.335], [0.704, 0.849, 6.439], [10.418, 2.559, 12.613], [9.23, 4.664, 10.997], [8.095, 1.591, 14.15], [10.647, 9.777, 10.414], [10.179, 10.745, 13.141], [11.79, 5.651, 8.54], [12.427, 1.364, 0.718], [12.886, 9.814, 5.129], [6.711, 0.076, 3.481], [5.01, 1.139, 1.398], [9.078, 4.452, 2.674], [5.14, 3.896, 2.946]], "Te": [[12.372, 4.102, 6.013], [8.279, 12.121, 9.622], [7.26, 12.104, 2.426], [5.446, 6.685, 3.775], [2.752, 5.098, 1.039], [11.894, 7.323, 11.374], [5.171, 14.328, 10.887], [9.666, 0.891, 1.873], [3.691, 1.967, 5.539], [1.088, 11.66, 7.265], [10.287, 0.782, 10.455], [13.715, 14.625, 2.926], [14.176, 4.425, 12.998], [8.308, 13.546, 13.26], [13.608, 3.727, 2.662], [6.967, 4.621, 0.744], [2.514, 4.891, 9.801], [4.418, 11.098, 12.165], [14.376, 6.896, 8.521], [12.522, 14.52, 6.966], [12.26, 13.729, 13.665], [11.032, 11.722, 3.805], [10.871, 5.562, 0.22], [3.424, 8.538, 9.002], [9.237, 3.507, 7.61], [4.021, 9.606, 1.18], [7.479, 8.096, 9.8], [1.78, 5.632, 5.233], [0.907, 11.899, 14.558], [1.162, 8.191, 12.555], [8.202, 8.631, 1.447], [12.247, 9.556, 0.001], [5.316, 5.312, 7.093], [13.509, 3.205, 9.84], [6.519, 3.537, 10.982], [12.778, 11.597, 10.079], [1.746, 0.642, 9.117], [14.445, 7.558, 1.679], [0.286, 10.557, 3.278], [4.138, 10.013, 5.024], [11.156, 7.558, 3.986], [10.951, 8.192, 7.406], [2.857, 2.322, 13.168], [2.336, 0.868, 2.337], [8.737, 14.102, 6.185], [7.312, 3.018, 4.568], [8.096, 10.149, 5.91], [5.012, 6.828, 12.726]]}}, "structure_relaxed_by_dft": {"cubic_cell_side_angstrom": 14.737, "positions_angstrom": {"Ge": [[4.557, 14.081, 5.175], [3.293, 13.295, 9.226], [3.137, 12.237, 1.527], [9.587, 13.241, 0.865], [2.1, 9.41, 6.754], [7.044, 14.088, 8.446], [10.864, 8.545, 0.952], [11.291, 14.415, 4.282], [0.202, 1.961, 13.812], [4.803, 2.49, 7.961], [8.887, 7.419, 3.716], [14.106, 0.182, 12.249], [0.511, 5.195, 0.815], [3.364, 14.5, 13.085], [5.037, 13.087, 7.394], [0.182, 7.796, 6.141], [2.673, 13.234, 3.796], [12.255, 11.842, 7.373], [5.785, 9.814, 9.539], [13.935, 5.858, 4.152], [8.302, 7.774, 6.493], [8.182, 4.945, 6.833], [9.476, 6.679, 12.713], [12.92, 0.392, 9.973], [13.278, 12.168, 1.253], [1.256, 13.298, 12.493], [2.236, 11.661, 10.846], [6.53, 12.018, 14.651], [4.703, 13.641, 0.224], [9.579, 11.962, 7.469], [5.7, 10.689, 7.147], [3.465, 2.377, 10.187], [5.84, 7.139, 1.151], [2.587, 5.631, 12.597], [0.46, 12.722, 4.864], [5.272, 5.781, 9.902], [3.688, 8.999, 13.423], [7.005, 1.807, 8.921], [1.051, 9.488, 10.147]], "Sb": [[8.143, 9.0, 13.21], [2.548, 7.393, 3.079], [14.673, 3.616, 7.464], [0.405, 0.761, 6.446], [10.461, 2.662, 12.466], [9.053, 4.643, 10.787], [8.108, 1.792, 14.058], [10.596, 9.939, 10.464], [10.265, 11.012, 13.149], [11.644, 5.928, 8.323], [12.799, 1.714, 0.916], [12.773, 9.935, 5.026], [6.665, 0.085, 3.691], [5.035, 1.166, 1.565], [9.587, 4.976, 2.642], [5.626, 4.043, 3.247]], "Te": [[12.342, 4.222, 5.921], [8.162, 12.064, 9.756], [7.375, 12.341, 2.503], [5.506, 6.842, 3.926], [3.172, 5.306, 1.205], [11.687, 7.421, 11.326], [5.014, 14.434, 11.025], [9.516, 1.125, 1.735], [3.699, 1.827, 5.642], [1.079, 11.775, 7.378], [10.348, 0.457, 10.757], [13.723, 0.072, 3.106], [14.443, 4.501, 13.135], [8.169, 13.761, 13.268], [14.447, 3.582, 2.67], [7.3, 4.72, 0.946], [2.557, 4.918, 9.944], [4.433, 11.211, 12.272], [14.295, 6.865, 8.633], [12.364, 14.585, 6.918], [12.32, 13.959, 14.002], [10.972, 11.753, 3.73], [11.018, 5.968, 0.079], [3.32, 8.482, 8.926], [9.289, 2.847, 8.227], [4.145, 9.667, 1.259], [7.534, 7.78, 9.209], [1.794, 5.691, 5.422], [1.007, 11.782, 14.682], [1.311, 8.168, 12.575], [8.021, 8.809, 1.464], [12.736, 10.015, 14.187], [5.478, 4.946, 7.274], [13.285, 3.116, 9.912], [6.457, 3.357, 11.124], [12.764, 11.716, 10.015], [1.491, 0.571, 9.152], [0.007, 7.615, 1.494], [0.358, 10.425, 3.406], [4.079, 10.002, 5.143], [11.568, 7.735, 3.445], [10.838, 8.37, 7.176], [2.837, 2.292, 13.56], [2.334, 0.72, 2.391], [8.666, 14.222, 6.396], [8.047, 3.339, 4.686], [8.002, 10.52, 5.797], [5.228, 7.001, 12.761]]}}, "run_times": ["melt and quench on a learned NEP in LAMMPS, and an anneal on PET-MAD-S 1.6, 6 runs (97 to 103 atoms): 684 to 1,153 s each on 4 vCPUs (AMD EPYC, Intel Xeon).", "r²SCAN+rVV10 relaxation in VASP, 6 runs (97 to 103 atoms): 594 to 1,274 s each on 16 vCPUs (AMD EPYC, Intel Xeon).", "r²SCAN response to a field in VASP, with no result, 2 runs: 77 to 100 s each on 16 vCPUs (AMD EPYC).", "r²SCAN+rVV10 elastic constants in VASP, 6 runs (97 to 103 atoms): 901 to 1,356 s each on 16 vCPUs (AMD EPYC, Intel Xeon).", "HSE06 levels in VASP, 4 runs (97 to 103 atoms): 156 to 191 s each on 16 vCPUs (AMD EPYC, Intel Xeon).", "r²SCAN optical spectrum in VASP, 4 runs (97 to 103 atoms): 507 to 706 s each on 16 vCPUs (AMD EPYC, Intel Xeon).", "r²SCAN response to a field in VASP, 2 runs (103 atoms): 1,828 to 4,593 s each on 16 vCPUs (AMD EPYC, Intel Xeon).", "r²SCAN+rVV10 force constants in VASP, 2 runs (103 atoms): 599 to 694 s each on 16 vCPUs (AMD EPYC)."]}